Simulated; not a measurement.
{"formula": "Tl3AsSe3", "space_group": "R3m", "property": "the gap in a hybrid that is tuned to an exact condition in this crystal", "method": {"name": "an optimally tuned hybrid, starting from the crystal as relaxed in r²SCAN+rVV10", "program": "Our DFT code; Quantum ESPRESSO 7.5 and the patched development version 8.0dev_s227 for the tuning; Wannier90 4.0.3", "run_in": "an optimally tuned hybrid with spin–orbit coupling", "in_general": "It is a PBE-based variant of Wing et al.'s hybrid (arXiv:2012.03278). Exact exchange has a share 1/ε∞ at long range. At short range it is tuned until removing an electron from a valence Wannier function costs its level's depth. Elements beyond Ni bring spin–orbit coupling. On 16 simple solids' measured cells, ours missed measured gaps by 0.13 eV on average, 0.4 at worst, allowing for omitted zero-point motion. Quantum ESPRESSO gives the energies, Wannier90 the function, pydefect the images' term and our DFT code the bands. Our own scripts find the share and the function's level and spread, and take spin–orbit coupling and off-mesh edges from a simpler hybrid.", "caveats": ["With r²SCAN's permittivity in place of a hybrid's, this version's gaps lay 0.1 eV under the published method's on average in 16 solids, and 0.3 eV under at most."]}, "notes": ["The crystal as relaxed in r²SCAN+rVV10 was calculated, with no atom moved, in a hybrid based on PBE whose share of exact exchange changes smoothly with the distance between electrons, from one value to another, and is half-way at 1.3 Å. That distance, set by a range parameter of 0.2 per bohr, is held fixed. Quantum ESPRESSO and Wannier90 tuned the share, and our DFT code gave the bands.", "The share at short range was tuned on a Wannier function of the topmost isolated valence bands (9 per formula unit), the one whose mean level was highest in a first trial. Its centre is at Se, and its spread is 5.55 Å².", "None of the solids behind this hybrid's stated error has an element beyond Ba, so its error here may be larger."], "values": {"band_gap_by_the_optimally_tuned_hybrid_in_eV": 0.97, "excess_of_the_least_direct_gap_over_the_band_gap_by_the_optimally_tuned_hybrid_in_eV": 0, "tuned_share_of_exact_exchange_at_short_range_in_%": 22.6, "spread_of_the_Wannier_function_that_it's_tuned_on_in_Å²": 5.55}, "structure": {"cell": {"a": 9.901, "c": 7.114}, "sites": [["Tl", "9b", 0.1288, 0.8712, 0], ["As", "3a", 0, 0, 0.5906], ["Se", "9b", 0.1257, 0.8743, 0.4428]], "relaxed_in": "r²SCAN+rVV10", "starting_structure": "a calculated one from the Materials Project"}, "notes_on_the_results": {"notes": ["At long range the share is 9.5%, the inverse of the electronic permittivity, which by perturbation theory in r²SCAN is 10.6, the mean of the principal values 9.6, 11.0 and 11.0.", "In exact theory, taking an electron out of the highest filled level costs just that level's depth. A solid's bands are too spread out to show whether a hybrid obeys this, so it is asked of the function. In a cell of 28 atoms, with 0.21 eV added for the hole's periodic images, taking the electron out cost 0.02 eV more than the depth at a share of 20%, and 0.01 eV less than the depth at a share of 24%. A straight line through those gives the tuned share, 22.6%. An error of a tenth in the images' term would move that by 2.3 points.", "Band gap in the tuned hybrid, with spin–orbit coupling: 0.97 eV, direct, at a point near k = (0.02, 0.94, 0.5). Without the coupling the band gap is 1.07 eV. Here k is in the reciprocal axes of the conventional cell."]}, "run_times": {"this_calculation": ["Our DFT code, r²SCAN DFPT permittivity and Born charges with their ground state (7 atoms, 6×6×6 k-mesh, 6×6×6 k-mesh for the field's response in a reduced basis): 90 s on 16 vCPUs (AMD EPYC).", "pydefect, image-charge correction: 2 s on 4 vCPUs (AMD EPYC).", "Our DFT code, PBE-based global hybrid single point (7 atoms, 100 k-points): 8.0 min on 16 vCPUs (Intel Xeon).", "Our DFT code, PBE-based global hybrid single point with band energies (7 atoms, 100 k-points, bands at 2 k-points): 4.1 min on 16 vCPUs (AMD EPYC).", "Our DFT code, range-separated hybrid single point (7 atoms, 100 k-points): 9.1 min on 16 vCPUs (AMD EPYC).", "Our DFT code, r²SCAN+SOC single point with band energies (7 atoms, 4×4×4 k-mesh, with a search for the band edges over many further k-points): 2.3 min on 16 vCPUs (Intel Xeon).", "Our DFT code, PBE-based global hybrid+SOC single point with band energies (7 atoms, 100 k-points, bands at 1 k-point): 18 min on 32 vCPUs (Intel Xeon)."]}}